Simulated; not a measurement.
{"material": "amorphous La₀.₈Si₀.₂O₀.₉₇N₀.₄₂ on 4H-SiC", "family": "amorphous insulators on GaN and silicon carbide", "design": {"channel": "4H-SiC", "host": "La", "guest": "Si", "share": 0.2, "nitrogen": 0.3}, "what": "one periodic stack of amorphous La₀.₈Si₀.₂O₀.₉₇N₀.₄₂ and 4H-SiC(0001), with two interfaces", "formula": "La32C120H24N20O46Si128", "method": "Quenched from the melt with the learned potential PET-MAD, and partly relaxed in r²SCAN with the channel's inner planes held. The barriers use this stack's line-up, HSE06 edges for the channel, and dielectric-dependent PBE0 edges for the vibrating glass. The channel is two mirrored halves, whose backs are capped with hydrogen and face each other across a gap.", "check_against_measurements": {"summary": "Barriers for holes were compared with 18 photoemission values from three groups, mostly of simple oxides on GaN. A change of insulator within one group's values was 0.63 eV off, against 1.03 eV for predicting no change, but among the metal oxides alone it was hardly better than predicting no change. Barriers for electrons failed the same check (1.6 eV off, no better than no change), and oxynitrides, the interface's own dipole and the other properties are unchecked.", "properties": {"barrier for holes": {"bar": "missed, with an error in a change of 0.63 eV, where 0.5 was allowed and predicting no change gives 1.03", "least_change_taken_as_resolved": "0.65 eV"}}, "failed": {"barrier for electrons": "an error in a change of 1.63 eV, against a bar of 0.50 and 1.60 for predicting no change"}}, "known_limit": "Against 12 measured cases on GaN and SiC, ten of this method's conduction edges were within about 0.8 eV, as often high as low. MgO's was about 3 eV too low, and that of an oxide of Al and Ti 1.5 eV too high. So a change in the barrier for electrons between insulators was no better than predicting none.", "caveats": ["By our own rule, a cell is partly crystallised if its cations' strongest Bragg peak is over half a perfect crystal's. Glassy ones have 0.15 to 0.4 of it, and some lie between.", "The hybrid's gaps of these glasses can miss those of real films by about 2 eV either way. Silica's is 9.9 eV against a measured 8.9 (Afanas'ev and Stesmans, 2000), and MgO's barriers on GaN are 2.3 eV for holes and 0.1 for electrons, against a measured 1.2 and 2.8 (Supardan and colleagues, 2019)."], "quench_ps": 13.8, "partly_crystallised": false, "strongest_bragg_peak_of_the_cations": 0.349, "barriers_ev": {"electrons": -0.038, "holes": 0.625}, "r2scan_gap_at_one_k_point_ev": 1.381, "largest_force_left_ev_angstrom": 0.086, "structure_from_learned_potential": {"lattice_angstrom": [[9.228, 5.328, 0.0], [-9.228, 5.328, 0.0], [0.0, 0.0, 47.092]], "sites_fractional": [["Si", 0.9984, 0.5016, 0.5817], ["Si", 0.1646, 0.8326, 0.5804], ["Si", 0.9973, 0.0021, 0.5808], ["Si", 0.1624, 0.3318, 0.5797], ["Si", 0.333, 0.6623, 0.5821], ["Si", 0.3318, 0.1697, 0.5832], ["Si", 0.5004, 0.5002, 0.5832], ["Si", 0.664, 0.8362, 0.5827], ["Si", 0.4935, 0.9951, 0.5828], ["Si", 0.6646, 0.3342, 0.5837], ["Si", 0.8327, 0.6672, 0.5819], ["Si", 0.8323, 0.1669, 0.5838], ["C", 0.1669, 0.6665, 0.5685], ["C", 0.3306, 0.0011, 0.5693], ["C", 0.1654, 0.1663, 0.5679], ["C", 0.3327, 0.4971, 0.5686], ["C", 0.4967, 0.8317, 0.5687], ["C", 0.4991, 0.3338, 0.5694], ["C", 0.6657, 0.6682, 0.5695], ["C", 0.8311, 0.0011, 0.5686], ["C", 0.6637, 0.1647, 0.5704], ["C", 0.8313, 0.4995, 0.5687], ["C", 0.9991, 0.8352, 0.5684], ["C", 0.9964, 0.3345, 0.5686], ["Si", 0.1668, 0.6665, 0.5283], ["Si", 0.3331, 0.0005, 0.5287], ["Si", 0.1668, 0.1665, 0.5281], ["Si", 0.3336, 0.4996, 0.5284], ["Si", 0.4996, 0.8332, 0.5287], ["Si", 0.4999, 0.3335, 0.529], ["Si", 0.6664, 0.6668, 0.529], ["Si", 0.8326, 0.0002, 0.5286], ["Si", 0.6663, 0.1662, 0.5294], ["Si", 0.8325, 0.4994, 0.5286], ["Si", 0.9997, 0.8338, 0.5282], ["Si", 0.9987, 0.3335, 0.5284], ["C", 0.1667, 0.5, 0.5152], ["C", 0.3333, 0.8333, 0.5152], ["C", 0.1667, 1.0, 0.5152], ["C", 0.3333, 0.3333, 0.5152], ["C", 0.5, 0.6667, 0.5152], ["C", 0.5, 0.1667, 0.5152], ["C", 0.6667, 0.5, 0.5152], ["C", 0.8333, 0.8333, 0.5152], ["C", 0.6667, 1.0, 0.5152], ["C", 0.8333, 0.3333, 0.5152], ["C", 0.0, 0.6667, 0.5152], ["C", 0.0, 0.1667, 0.5152], ["Si", 0.1667, 0.5, 0.475], ["Si", 0.3333, 0.8333, 0.475], ["Si", 0.1667, 1.0, 0.475], ["Si", 0.3333, 0.3333, 0.475], ["Si", 0.5, 0.6667, 0.475], ["Si", 0.5, 0.1667, 0.475], ["Si", 0.6667, 0.5, 0.475], ["Si", 0.8333, 0.8333, 0.475], ["Si", 0.6667, 1.0, 0.475], ["Si", 0.8333, 0.3333, 0.475], ["Si", 0.0, 0.6667, 0.475], ["Si", 0.0, 0.1667, 0.475], ["C", 0.1667, 0.6667, 0.4616], ["C", 0.3333, 0.0, 0.4616], ["C", 0.1667, 0.1667, 0.4616], ["C", 0.3333, 0.5, 0.4616], ["C", 0.5, 0.8333, 0.4616], ["C", 0.5, 0.3333, 0.4616], ["C", 0.6667, 0.6667, 0.4616], ["C", 0.8333, 0.0, 0.4616], ["C", 0.6667, 0.1667, 0.4616], ["C", 0.8333, 0.5, 0.4616], ["C", 0.0, 0.8333, 0.4616], ["C", 0.0, 0.3333, 0.4616], ["Si", 0.1667, 0.6667, 0.4215], ["Si", 0.3333, 0.0, 0.4215], ["Si", 0.1667, 0.1667, 0.4215], ["Si", 0.3333, 0.5, 0.4215], ["Si", 0.5, 0.8333, 0.4215], ["Si", 0.5, 0.3333, 0.4215], ["Si", 0.6667, 0.6667, 0.4215], ["Si", 0.8333, 0.0, 0.4215], ["Si", 0.6667, 0.1667, 0.4215], ["Si", 0.8333, 0.5, 0.4215], ["Si", 0.0, 0.8333, 0.4215], ["Si", 0.0, 0.3333, 0.4215], ["C", 1.0, 0.5, 0.4083], ["C", 0.1667, 0.8333, 0.4083], ["C", 0.0, 0.0, 0.4083], ["C", 0.1667, 0.3333, 0.4083], ["C", 0.3333, 0.6667, 0.4083], ["C", 0.3333, 0.1667, 0.4083], ["C", 0.5, 0.5, 0.4083], ["C", 0.6667, 0.8333, 0.4083], ["C", 0.5, 1.0, 0.4083], ["C", 0.6667, 0.3333, 0.4083], ["C", 0.8333, 0.6667, 0.4083], ["C", 0.8333, 0.1667, 0.4083], ["Si", 1.0, 0.5, 0.3681], ["Si", 0.1667, 0.8333, 0.3681], ["Si", 0.0, 0.0, 0.3681], ["Si", 0.1667, 0.3333, 0.3681], ["Si", 0.3333, 0.6667, 0.3681], ["Si", 0.3333, 0.1667, 0.3681], ["Si", 0.5, 0.5, 0.3681], ["Si", 0.6667, 0.8333, 0.3681], ["Si", 0.5, 1.0, 0.3681], ["Si", 0.6667, 0.3333, 0.3681], ["Si", 0.8333, 0.6667, 0.3681], ["Si", 0.8333, 0.1667, 0.3681], ["C", 0.1667, 0.6667, 0.3547], ["C", 0.3333, 0.0, 0.3547], ["C", 0.1667, 0.1667, 0.3547], ["C", 0.3333, 0.5, 0.3547], ["C", 0.5, 0.8333, 0.3547], ["C", 0.5, 0.3333, 0.3547], ["C", 0.6667, 0.6667, 0.3547], ["C", 0.8333, 0.0, 0.3547], ["C", 0.6667, 0.1667, 0.3547], ["C", 0.8333, 0.5, 0.3547], ["C", 0.0, 0.8333, 0.3547], ["C", 0.0, 0.3333, 0.3547], ["H", 0.1667, 0.6667, 0.332], ["H", 0.3333, 0.0, 0.332], ["H", 0.1667, 0.1667, 0.332], ["H", 0.3333, 0.5, 0.332], ["H", 0.5, 0.8333, 0.332], ["H", 0.5, 0.3333, 0.332], ["H", 0.6667, 0.6667, 0.332], ["H", 0.8333, 0.0, 0.332], ["H", 0.6667, 0.1667, 0.332], ["H", 0.8333, 0.5, 0.332], ["H", 0.0, 0.8333, 0.332], ["H", 0.0, 0.3333, 0.332], ["Si", 0.0024, 0.5055, 0.0003], ["Si", 0.1713, 0.8391, 0.9998], ["Si", 0.9995, 0.0018, 0.9995], ["Si", 0.1711, 0.3329, 0.9971], ["Si", 0.3275, 0.6629, 0.9996], ["Si", 0.3321, 0.1636, 0.9998], ["Si", 0.5032, 0.5062, 0.0005], ["Si", 0.6716, 0.8367, 0.0055], ["Si", 0.503, 0.0015, 0.9998], ["Si", 0.668, 0.3363, 0.9981], ["Si", 0.8365, 0.671, 0.998], ["Si", 0.8343, 0.1706, 0.9982], ["C", 0.167, 0.6701, 0.014], ["C", 0.3365, 0.001, 0.0143], ["C", 0.1669, 0.1676, 0.013], ["C", 0.3332, 0.5, 0.0131], ["C", 0.4991, 0.8314, 0.0132], ["C", 0.5008, 0.3357, 0.0123], ["C", 0.6718, 0.6686, 0.0143], ["C", 0.8362, 0.0062, 0.014], ["C", 0.6686, 0.1699, 0.0128], ["C", 0.834, 0.5026, 0.0124], ["C", 0.0019, 0.8356, 0.0126], ["C", 0.0038, 0.3367, 0.0115], ["Si", 0.1667, 0.6673, 0.0536], ["Si", 0.3337, 0.0002, 0.0536], ["Si", 0.1669, 0.1671, 0.053], ["Si", 0.3325, 0.4992, 0.0531], ["Si", 0.4995, 0.8329, 0.0537], ["Si", 0.5, 0.3333, 0.0528], ["Si", 0.6678, 0.6667, 0.0541], ["Si", 0.834, 0.0015, 0.0539], ["Si", 0.667, 0.1678, 0.0529], ["Si", 0.8333, 0.5004, 0.0529], ["Si", 0.0006, 0.8335, 0.0529], ["Si", 0.0009, 0.3339, 0.0525], ["C", 0.1667, 0.5, 0.0667], ["C", 0.3333, 0.8333, 0.0667], ["C", 0.1667, 1.0, 0.0667], ["C", 0.3333, 0.3333, 0.0667], ["C", 0.5, 0.6667, 0.0667], ["C", 0.5, 0.1667, 0.0667], ["C", 0.6667, 0.5, 0.0667], ["C", 0.8333, 0.8333, 0.0667], ["C", 0.6667, 1.0, 0.0667], ["C", 0.8333, 0.3333, 0.0667], ["C", 0.0, 0.6667, 0.0667], ["C", 0.0, 0.1667, 0.0667], ["Si", 0.1667, 0.5, 0.1069], ["Si", 0.3333, 0.8333, 0.1069], ["Si", 0.1667, 1.0, 0.1069], ["Si", 0.3333, 0.3333, 0.1069], ["Si", 0.5, 0.6667, 0.1069], ["Si", 0.5, 0.1667, 0.1069], ["Si", 0.6667, 0.5, 0.1069], ["Si", 0.8333, 0.8333, 0.1069], ["Si", 0.6667, 1.0, 0.1069], ["Si", 0.8333, 0.3333, 0.1069], ["Si", 0.0, 0.6667, 0.1069], ["Si", 0.0, 0.1667, 0.1069], ["C", 0.1667, 0.6667, 0.1203], ["C", 0.3333, 0.0, 0.1203], ["C", 0.1667, 0.1667, 0.1203], ["C", 0.3333, 0.5, 0.1203], ["C", 0.5, 0.8333, 0.1203], ["C", 0.5, 0.3333, 0.1203], ["C", 0.6667, 0.6667, 0.1203], ["C", 0.8333, 0.0, 0.1203], ["C", 0.6667, 0.1667, 0.1203], ["C", 0.8333, 0.5, 0.1203], ["C", 0.0, 0.8333, 0.1203], ["C", 0.0, 0.3333, 0.1203], ["Si", 0.1667, 0.6667, 0.1604], ["Si", 0.3333, 0.0, 0.1604], ["Si", 0.1667, 0.1667, 0.1604], ["Si", 0.3333, 0.5, 0.1604], ["Si", 0.5, 0.8333, 0.1604], ["Si", 0.5, 0.3333, 0.1604], ["Si", 0.6667, 0.6667, 0.1604], ["Si", 0.8333, 0.0, 0.1604], ["Si", 0.6667, 0.1667, 0.1604], ["Si", 0.8333, 0.5, 0.1604], ["Si", 0.0, 0.8333, 0.1604], ["Si", 0.0, 0.3333, 0.1604], ["C", 1.0, 0.5, 0.1737], ["C", 0.1667, 0.8333, 0.1737], ["C", 0.0, 0.0, 0.1737], ["C", 0.1667, 0.3333, 0.1737], ["C", 0.3333, 0.6667, 0.1737], ["C", 0.3333, 0.1667, 0.1737], ["C", 0.5, 0.5, 0.1737], ["C", 0.6667, 0.8333, 0.1737], ["C", 0.5, 1.0, 0.1737], ["C", 0.6667, 0.3333, 0.1737], ["C", 0.8333, 0.6667, 0.1737], ["C", 0.8333, 0.1667, 0.1737], ["Si", 1.0, 0.5, 0.2139], ["Si", 0.1667, 0.8333, 0.2139], ["Si", 0.0, 0.0, 0.2139], ["Si", 0.1667, 0.3333, 0.2139], ["Si", 0.3333, 0.6667, 0.2139], ["Si", 0.3333, 0.1667, 0.2139], ["Si", 0.5, 0.5, 0.2139], ["Si", 0.6667, 0.8333, 0.2139], ["Si", 0.5, 1.0, 0.2139], ["Si", 0.6667, 0.3333, 0.2139], ["Si", 0.8333, 0.6667, 0.2139], ["Si", 0.8333, 0.1667, 0.2139], ["C", 0.1667, 0.6667, 0.2273], ["C", 0.3333, 0.0, 0.2273], ["C", 0.1667, 0.1667, 0.2273], ["C", 0.3333, 0.5, 0.2273], ["C", 0.5, 0.8333, 0.2273], ["C", 0.5, 0.3333, 0.2273], ["C", 0.6667, 0.6667, 0.2273], ["C", 0.8333, 0.0, 0.2273], ["C", 0.6667, 0.1667, 0.2273], ["C", 0.8333, 0.5, 0.2273], ["C", 0.0, 0.8333, 0.2273], ["C", 0.0, 0.3333, 0.2273], ["H", 0.1667, 0.6667, 0.25], ["H", 0.3333, 0.0, 0.25], ["H", 0.1667, 0.1667, 0.25], ["H", 0.3333, 0.5, 0.25], ["H", 0.5, 0.8333, 0.25], ["H", 0.5, 0.3333, 0.25], ["H", 0.6667, 0.6667, 0.25], ["H", 0.8333, 0.0, 0.25], ["H", 0.6667, 0.1667, 0.25], ["H", 0.8333, 0.5, 0.25], ["H", 0.0, 0.8333, 0.25], ["H", 0.0, 0.3333, 0.25], ["Si", 0.1751, 0.6814, 0.9501], ["La", 0.6758, 0.1593, 0.9295], ["O", 0.7484, 0.2933, 0.6922], ["La", 0.1584, 0.4187, 0.9181], ["N", 0.479, 0.6536, 0.7711], ["O", 0.5174, 0.5323, 0.9664], ["O", 0.1831, 0.3277, 0.9625], ["La", 0.369, 0.6204, 0.7176], ["N", 0.0712, 0.1816, 0.6643], ["O", 0.2291, 0.249, 0.8995], ["La", 0.3138, 0.4038, 0.6518], ["N", 0.2748, 0.0925, 0.7564], ["O", 0.6668, 0.1724, 0.8529], ["N", 0.375, 0.0394, 0.9146], ["N", 0.1891, 0.8429, 0.9622], ["O", 0.6634, 0.3329, 0.6181], ["O", 0.3325, 0.647, 0.6164], ["La", 0.1998, 0.2794, 0.8435], ["N", 0.2454, 0.3968, 0.741], ["La", 0.1706, 0.0208, 0.6521], ["La", 0.652, 0.1625, 0.6468], ["La", 0.5655, 0.6436, 0.8714], ["N", 0.8528, 0.6744, 0.6181], ["N", 0.4724, 0.2099, 0.8039], ["O", 0.8324, 0.6738, 0.9635], ["La", 0.2515, 0.963, 0.8035], ["N", 0.138, 0.6488, 0.9152], ["La", 0.9156, 0.4108, 0.853], ["La", 0.9562, 0.5885, 0.7681], ["O", 0.4549, 0.7469, 0.8499], ["La", 0.3282, 0.928, 0.7281], ["La", 0.1043, 0.0286, 0.9269], ["O", 0.1417, 0.3131, 0.6147], ["O", 0.0723, 0.0169, 0.8246], ["O", 0.8302, 0.1691, 0.9641], ["La", 0.8544, 0.5449, 0.9272], ["La", 0.7265, 0.1247, 0.7259], ["N", 0.1367, 0.9207, 0.7017], ["O", 0.7964, 0.4222, 0.8064], ["O", 0.8719, 0.8236, 0.6826], ["O", 0.8787, 0.5806, 0.8759], ["N", 0.3108, 0.658, 0.9633], ["Si", 0.5201, 0.832, 0.7691], ["Si", 0.9992, 0.1698, 0.6317], ["O", 0.631, 0.3527, 0.9062], ["O", 0.9058, 0.2612, 0.8958], ["La", 0.3225, 0.7863, 0.6505], ["O", 0.0048, 0.526, 0.6171], ["N", 0.4988, 0.4042, 0.7609], ["Si", 0.3716, 0.4608, 0.7684], ["Si", 0.355, 0.0045, 0.9503], ["O", 0.5683, 0.5958, 0.6966], ["La", 0.2926, 0.6432, 0.8142], ["N", 0.3266, 0.1396, 0.9641], ["O", 0.369, 0.2579, 0.6844], ["N", 0.2724, 0.405, 0.7996], ["Si", 0.442, 0.2222, 0.7679], ["La", 0.6199, 0.4894, 0.8078], ["Si", 0.9924, 0.6624, 0.6303], ["O", 0.9036, 0.3455, 0.749], ["La", 0.0409, 0.2686, 0.7736], ["O", 0.5023, 0.5049, 0.6181], ["La", 0.6634, 0.157, 0.8033], ["O", 0.5474, 0.8688, 0.7341], ["O", 0.2421, 0.5582, 0.6757], ["O", 0.6736, 0.345, 0.9633], ["O", 0.6609, 0.8422, 0.6172], ["La", 0.0014, 0.4873, 0.6981], ["Si", 0.9832, 0.7632, 0.6929], ["O", 0.4738, 0.9679, 0.6831], ["O", 0.6813, 0.9554, 0.7812], ["O", 0.9813, 0.9971, 0.9657], ["O", 0.826, 0.7117, 0.7748], ["La", 0.7598, 0.7663, 0.7301], ["N", 0.4984, 0.9924, 0.9637], ["N", 0.4006, 0.874, 0.7833], ["O", 0.4738, 0.9803, 0.6175], ["O", 0.2817, 0.9512, 0.8549], ["O", 0.1476, 0.8143, 0.6165], ["O", 0.0908, 0.6895, 0.8118], ["O", 0.9345, 0.9244, 0.8897], ["La", 0.3531, 0.8288, 0.8872], ["O", 0.9153, 0.0542, 0.7412], ["N", 0.6105, 0.916, 0.9038], ["O", 0.5616, 0.1929, 0.7475], ["La", 0.8574, 0.9139, 0.8007], ["O", 0.0007, 0.0232, 0.6164], ["La", 0.0023, 0.8072, 0.8577], ["La", 0.4451, 0.3498, 0.934], ["La", 0.1504, 0.148, 0.7167], ["O", 0.7634, 0.7538, 0.8371], ["O", 0.0194, 0.5358, 0.965], ["La", 0.5841, 0.3853, 0.7094], ["O", 0.9182, 0.1856, 0.8203], ["O", 0.1709, 0.6606, 0.7313], ["O", 0.4728, 0.4132, 0.8514], ["O", 0.3229, 0.1722, 0.6179], ["O", 0.1563, 0.4631, 0.8552], ["N", 0.8497, 0.1701, 0.6205], ["N", 0.0315, 0.6854, 0.6652], ["La", 0.473, 0.1969, 0.8688], ["La", 0.6931, 0.7021, 0.647], ["N", 0.8805, 0.627, 0.7174], ["La", 0.7983, 0.038, 0.873], ["La", 0.5505, 0.766, 0.945], ["O", 0.4283, 0.5676, 0.912]]}, "structure_after_r2scan": {"lattice_angstrom": [[9.228, 5.328, 0.0], [-9.228, 5.328, 0.0], [0.0, 0.0, 47.092]], "sites_fractional": [["Si", 0.9988, 0.5003, 0.5812], ["Si", 0.1651, 0.8311, 0.5802], ["Si", 0.998, 0.0011, 0.5804], ["Si", 0.1633, 0.3312, 0.5797], ["Si", 0.3331, 0.6619, 0.5819], ["Si", 0.3318, 0.1688, 0.583], ["Si", 0.5011, 0.4996, 0.5831], ["Si", 0.6644, 0.8349, 0.5828], ["Si", 0.4932, 0.994, 0.5828], ["Si", 0.6649, 0.3329, 0.5835], ["Si", 0.8334, 0.666, 0.582], ["Si", 0.834, 0.1658, 0.5838], ["C", 0.1671, 0.6656, 0.5682], ["C", 0.3309, 0.0004, 0.5693], ["C", 0.1657, 0.1659, 0.5678], ["C", 0.333, 0.4966, 0.5687], ["C", 0.4974, 0.8313, 0.5688], ["C", 0.4993, 0.333, 0.5694], ["C", 0.6664, 0.6675, 0.5695], ["C", 0.8313, 0.9997, 0.5685], ["C", 0.6643, 0.1635, 0.5705], ["C", 0.8314, 0.4983, 0.5685], ["C", 0.9996, 0.8343, 0.5684], ["C", 0.9975, 0.3337, 0.5685], ["Si", 0.167, 0.6664, 0.5283], ["Si", 0.333, 0.0003, 0.5287], ["Si", 0.1669, 0.1665, 0.5281], ["Si", 0.3336, 0.4993, 0.5285], ["Si", 0.4997, 0.8331, 0.5288], ["Si", 0.4999, 0.3333, 0.5291], ["Si", 0.6666, 0.6666, 0.529], ["Si", 0.8325, 0.9999, 0.5286], ["Si", 0.6665, 0.1658, 0.5295], ["Si", 0.8324, 0.4992, 0.5287], ["Si", 0.9997, 0.8336, 0.5283], ["Si", 0.9988, 0.3332, 0.5284], ["C", 0.1667, 0.5, 0.5152], ["C", 0.3333, 0.8333, 0.5152], ["C", 0.1667, 1.0, 0.5152], ["C", 0.3333, 0.3333, 0.5152], ["C", 0.5, 0.6667, 0.5152], ["C", 0.5, 0.1667, 0.5152], ["C", 0.6667, 0.5, 0.5152], ["C", 0.8333, 0.8333, 0.5152], ["C", 0.6667, 1.0, 0.5152], ["C", 0.8333, 0.3333, 0.5152], ["C", 0.0, 0.6667, 0.5152], ["C", 0.0, 0.1667, 0.5152], ["Si", 0.1667, 0.5, 0.475], ["Si", 0.3333, 0.8333, 0.475], ["Si", 0.1667, 1.0, 0.475], ["Si", 0.3333, 0.3333, 0.475], ["Si", 0.5, 0.6667, 0.475], ["Si", 0.5, 0.1667, 0.475], ["Si", 0.6667, 0.5, 0.475], ["Si", 0.8333, 0.8333, 0.475], ["Si", 0.6667, 1.0, 0.475], ["Si", 0.8333, 0.3333, 0.475], ["Si", 0.0, 0.6667, 0.475], ["Si", 0.0, 0.1667, 0.475], ["C", 0.1667, 0.6667, 0.4616], ["C", 0.3333, 0.0, 0.4616], ["C", 0.1667, 0.1667, 0.4616], ["C", 0.3333, 0.5, 0.4616], ["C", 0.5, 0.8333, 0.4616], ["C", 0.5, 0.3333, 0.4616], ["C", 0.6667, 0.6667, 0.4616], ["C", 0.8333, 0.0, 0.4616], ["C", 0.6667, 0.1667, 0.4616], ["C", 0.8333, 0.5, 0.4616], ["C", 0.0, 0.8333, 0.4616], ["C", 0.0, 0.3333, 0.4616], ["Si", 0.1667, 0.6667, 0.4215], ["Si", 0.3333, 0.0, 0.4215], ["Si", 0.1667, 0.1667, 0.4215], ["Si", 0.3333, 0.5, 0.4215], ["Si", 0.5, 0.8333, 0.4215], ["Si", 0.5, 0.3333, 0.4215], ["Si", 0.6667, 0.6667, 0.4215], ["Si", 0.8333, 0.0, 0.4215], ["Si", 0.6667, 0.1667, 0.4215], ["Si", 0.8333, 0.5, 0.4215], ["Si", 0.0, 0.8333, 0.4215], ["Si", 0.0, 0.3333, 0.4215], ["C", 1.0, 0.5, 0.4083], ["C", 0.1667, 0.8333, 0.4083], ["C", 0.0, 0.0, 0.4083], ["C", 0.1667, 0.3333, 0.4083], ["C", 0.3333, 0.6667, 0.4083], ["C", 0.3333, 0.1667, 0.4083], ["C", 0.5, 0.5, 0.4083], ["C", 0.6667, 0.8333, 0.4083], ["C", 0.5, 1.0, 0.4083], ["C", 0.6667, 0.3333, 0.4083], ["C", 0.8333, 0.6667, 0.4083], ["C", 0.8333, 0.1667, 0.4083], ["Si", 1.0, 0.5, 0.3681], ["Si", 0.1667, 0.8333, 0.3681], ["Si", 0.0, 0.0, 0.3681], ["Si", 0.1667, 0.3333, 0.3681], ["Si", 0.3333, 0.6667, 0.3681], ["Si", 0.3333, 0.1667, 0.3681], ["Si", 0.5, 0.5, 0.3681], ["Si", 0.6667, 0.8333, 0.3681], ["Si", 0.5, 1.0, 0.3681], ["Si", 0.6667, 0.3333, 0.3681], ["Si", 0.8333, 0.6667, 0.3681], ["Si", 0.8333, 0.1667, 0.3681], ["C", 0.1667, 0.6667, 0.3547], ["C", 0.3333, 0.0, 0.3547], ["C", 0.1667, 0.1667, 0.3547], ["C", 0.3333, 0.5, 0.3547], ["C", 0.5, 0.8333, 0.3547], ["C", 0.5, 0.3333, 0.3547], ["C", 0.6667, 0.6667, 0.3547], ["C", 0.8333, 0.0, 0.3547], ["C", 0.6667, 0.1667, 0.3547], ["C", 0.8333, 0.5, 0.3547], ["C", 0.0, 0.8333, 0.3547], ["C", 0.0, 0.3333, 0.3547], ["H", 0.1667, 0.6667, 0.332], ["H", 0.3333, 0.0, 0.332], ["H", 0.1667, 0.1667, 0.332], ["H", 0.3333, 0.5, 0.332], ["H", 0.5, 0.8333, 0.332], ["H", 0.5, 0.3333, 0.332], ["H", 0.6667, 0.6667, 0.332], ["H", 0.8333, 0.0, 0.332], ["H", 0.6667, 0.1667, 0.332], ["H", 0.8333, 0.5, 0.332], ["H", 0.0, 0.8333, 0.332], ["H", 0.0, 0.3333, 0.332], ["Si", 0.0018, 0.5032, 0.0002], ["Si", 0.1705, 0.8363, 0.9997], ["Si", 0.9989, 0.9994, 0.9996], ["Si", 0.17, 0.3306, 0.9971], ["Si", 0.3262, 0.6595, 0.9991], ["Si", 0.3303, 0.1596, 0.9995], ["Si", 0.5, 0.5013, 0.0004], ["Si", 0.6704, 0.8356, 0.01], ["Si", 0.5035, 0.0012, 0.9999], ["Si", 0.6678, 0.3347, 0.9981], ["Si", 0.8369, 0.6696, 0.9976], ["Si", 0.8338, 0.1699, 0.9987], ["C", 0.1668, 0.668, 0.0138], ["C", 0.3359, 0.9985, 0.0143], ["C", 0.1659, 0.1652, 0.0128], ["C", 0.3325, 0.4981, 0.013], ["C", 0.499, 0.8298, 0.013], ["C", 0.4995, 0.3327, 0.0122], ["C", 0.6704, 0.6674, 0.0136], ["C", 0.8355, 0.0044, 0.014], ["C", 0.6684, 0.1689, 0.0131], ["C", 0.8338, 0.5016, 0.0122], ["C", 0.0014, 0.8337, 0.0125], ["C", 0.0034, 0.3352, 0.0116], ["Si", 0.1664, 0.6666, 0.0535], ["Si", 0.3336, 0.0001, 0.0535], ["Si", 0.1669, 0.1666, 0.0528], ["Si", 0.3318, 0.4985, 0.053], ["Si", 0.4985, 0.8324, 0.0542], ["Si", 0.4992, 0.3324, 0.0527], ["Si", 0.6676, 0.6658, 0.0544], ["Si", 0.8348, 0.0021, 0.0545], ["Si", 0.6669, 0.168, 0.053], ["Si", 0.8336, 0.5003, 0.0527], ["Si", 0.0009, 0.8331, 0.0528], ["Si", 0.0008, 0.3339, 0.0525], ["C", 0.1667, 0.5, 0.0667], ["C", 0.3333, 0.8333, 0.0667], ["C", 0.1667, 1.0, 0.0667], ["C", 0.3333, 0.3333, 0.0667], ["C", 0.5, 0.6667, 0.0667], ["C", 0.5, 0.1667, 0.0667], ["C", 0.6667, 0.5, 0.0667], ["C", 0.8333, 0.8333, 0.0667], ["C", 0.6667, 1.0, 0.0667], ["C", 0.8333, 0.3333, 0.0667], ["C", 0.0, 0.6667, 0.0667], ["C", 0.0, 0.1667, 0.0667], ["Si", 0.1667, 0.5, 0.1069], ["Si", 0.3333, 0.8333, 0.1069], ["Si", 0.1667, 1.0, 0.1069], ["Si", 0.3333, 0.3333, 0.1069], ["Si", 0.5, 0.6667, 0.1069], ["Si", 0.5, 0.1667, 0.1069], ["Si", 0.6667, 0.5, 0.1069], ["Si", 0.8333, 0.8333, 0.1069], ["Si", 0.6667, 1.0, 0.1069], ["Si", 0.8333, 0.3333, 0.1069], ["Si", 0.0, 0.6667, 0.1069], ["Si", 0.0, 0.1667, 0.1069], ["C", 0.1667, 0.6667, 0.1203], ["C", 0.3333, 0.0, 0.1203], ["C", 0.1667, 0.1667, 0.1203], ["C", 0.3333, 0.5, 0.1203], ["C", 0.5, 0.8333, 0.1203], ["C", 0.5, 0.3333, 0.1203], ["C", 0.6667, 0.6667, 0.1203], ["C", 0.8333, 0.0, 0.1203], ["C", 0.6667, 0.1667, 0.1203], ["C", 0.8333, 0.5, 0.1203], ["C", 0.0, 0.8333, 0.1203], ["C", 0.0, 0.3333, 0.1203], ["Si", 0.1667, 0.6667, 0.1604], ["Si", 0.3333, 0.0, 0.1604], ["Si", 0.1667, 0.1667, 0.1604], ["Si", 0.3333, 0.5, 0.1604], ["Si", 0.5, 0.8333, 0.1604], ["Si", 0.5, 0.3333, 0.1604], ["Si", 0.6667, 0.6667, 0.1604], ["Si", 0.8333, 0.0, 0.1604], ["Si", 0.6667, 0.1667, 0.1604], ["Si", 0.8333, 0.5, 0.1604], ["Si", 0.0, 0.8333, 0.1604], ["Si", 0.0, 0.3333, 0.1604], ["C", 1.0, 0.5, 0.1737], ["C", 0.1667, 0.8333, 0.1737], ["C", 0.0, 0.0, 0.1737], ["C", 0.1667, 0.3333, 0.1737], ["C", 0.3333, 0.6667, 0.1737], ["C", 0.3333, 0.1667, 0.1737], ["C", 0.5, 0.5, 0.1737], ["C", 0.6667, 0.8333, 0.1737], ["C", 0.5, 1.0, 0.1737], ["C", 0.6667, 0.3333, 0.1737], ["C", 0.8333, 0.6667, 0.1737], ["C", 0.8333, 0.1667, 0.1737], ["Si", 1.0, 0.5, 0.2139], ["Si", 0.1667, 0.8333, 0.2139], ["Si", 0.0, 0.0, 0.2139], ["Si", 0.1667, 0.3333, 0.2139], ["Si", 0.3333, 0.6667, 0.2139], ["Si", 0.3333, 0.1667, 0.2139], ["Si", 0.5, 0.5, 0.2139], ["Si", 0.6667, 0.8333, 0.2139], ["Si", 0.5, 1.0, 0.2139], ["Si", 0.6667, 0.3333, 0.2139], ["Si", 0.8333, 0.6667, 0.2139], ["Si", 0.8333, 0.1667, 0.2139], ["C", 0.1667, 0.6667, 0.2273], ["C", 0.3333, 0.0, 0.2273], ["C", 0.1667, 0.1667, 0.2273], ["C", 0.3333, 0.5, 0.2273], ["C", 0.5, 0.8333, 0.2273], ["C", 0.5, 0.3333, 0.2273], ["C", 0.6667, 0.6667, 0.2273], ["C", 0.8333, 0.0, 0.2273], ["C", 0.6667, 0.1667, 0.2273], ["C", 0.8333, 0.5, 0.2273], ["C", 0.0, 0.8333, 0.2273], ["C", 0.0, 0.3333, 0.2273], ["H", 0.1667, 0.6667, 0.25], ["H", 0.3333, 0.0, 0.25], ["H", 0.1667, 0.1667, 0.25], ["H", 0.3333, 0.5, 0.25], ["H", 0.5, 0.8333, 0.25], ["H", 0.5, 0.3333, 0.25], ["H", 0.6667, 0.6667, 0.25], ["H", 0.8333, 0.0, 0.25], ["H", 0.6667, 0.1667, 0.25], ["H", 0.8333, 0.5, 0.25], ["H", 0.0, 0.8333, 0.25], ["H", 0.0, 0.3333, 0.25], ["Si", 0.174, 0.6762, 0.9497], ["La", 0.6762, 0.1527, 0.9302], ["O", 0.7526, 0.2869, 0.6916], ["La", 0.1563, 0.408, 0.9178], ["N", 0.4896, 0.6383, 0.7714], ["O", 0.5145, 0.5235, 0.9663], ["O", 0.1836, 0.3259, 0.9626], ["La", 0.3743, 0.6077, 0.7186], ["N", 0.0749, 0.1763, 0.6641], ["O", 0.2177, 0.2296, 0.9004], ["La", 0.3194, 0.3945, 0.6517], ["N", 0.2808, 0.0752, 0.7572], ["O", 0.6734, 0.1519, 0.8536], ["N", 0.3761, 0.0262, 0.9144], ["N", 0.188, 0.8377, 0.962], ["O", 0.6641, 0.3307, 0.6179], ["O", 0.3317, 0.6477, 0.6163], ["La", 0.2048, 0.2667, 0.8438], ["N", 0.256, 0.3823, 0.7415], ["La", 0.1694, 0.0122, 0.651], ["La", 0.6556, 0.1601, 0.6461], ["La", 0.5941, 0.6244, 0.8736], ["N", 0.8544, 0.6722, 0.6183], ["N", 0.4766, 0.1882, 0.8051], ["O", 0.8302, 0.6714, 0.963], ["La", 0.2585, 0.9412, 0.804], ["N", 0.1368, 0.6437, 0.9147], ["La", 0.9219, 0.3912, 0.8521], ["La", 0.9675, 0.5762, 0.7672], ["O", 0.4886, 0.7361, 0.8519], ["La", 0.3378, 0.9181, 0.7281], ["La", 0.0954, 0.0064, 0.9276], ["O", 0.1436, 0.3114, 0.6149], ["O", 0.0845, 0.996, 0.8292], ["O", 0.8299, 0.1656, 0.9646], ["La", 0.8526, 0.5368, 0.9268], ["La", 0.7311, 0.1118, 0.7242], ["N", 0.1507, 0.9116, 0.7006], ["O", 0.804, 0.3984, 0.8055], ["O", 0.8817, 0.8187, 0.6833], ["O", 0.8742, 0.5545, 0.875], ["N", 0.313, 0.6571, 0.9626], ["Si", 0.5334, 0.8174, 0.7699], ["Si", 0.0021, 0.1674, 0.6318], ["O", 0.6268, 0.3463, 0.9059], ["O", 0.9092, 0.2486, 0.8966], ["La", 0.3273, 0.782, 0.651], ["O", 0.0049, 0.5221, 0.6165], ["N", 0.5052, 0.3868, 0.7626], ["Si", 0.3798, 0.4461, 0.7694], ["Si", 0.3544, 0.9963, 0.9502], ["O", 0.5767, 0.5883, 0.697], ["La", 0.3132, 0.635, 0.8166], ["N", 0.3238, 0.1307, 0.9637], ["O", 0.3778, 0.2504, 0.6849], ["N", 0.2778, 0.393, 0.8002], ["Si", 0.4483, 0.2049, 0.769], ["La", 0.6328, 0.4723, 0.8087], ["Si", 0.9943, 0.658, 0.6301], ["O", 0.9156, 0.337, 0.7464], ["La", 0.0447, 0.2572, 0.773], ["O", 0.5047, 0.5054, 0.6181], ["La", 0.6641, 0.1314, 0.8035], ["O", 0.5556, 0.8547, 0.735], ["O", 0.2523, 0.5532, 0.6762], ["O", 0.6728, 0.3412, 0.9632], ["O", 0.6622, 0.8393, 0.6174], ["La", 0.0069, 0.478, 0.6972], ["Si", 0.9919, 0.7555, 0.6929], ["O", 0.4942, 0.9603, 0.6838], ["O", 0.6983, 0.9369, 0.7812], ["O", 0.9747, 0.9919, 0.9658], ["O", 0.8438, 0.7075, 0.7747], ["La", 0.7708, 0.7621, 0.7312], ["N", 0.4983, 0.9874, 0.9641], ["N", 0.4193, 0.8639, 0.7853], ["O", 0.4723, 0.9791, 0.6177], ["O", 0.2983, 0.9199, 0.8542], ["O", 0.1486, 0.8107, 0.6163], ["O", 0.1045, 0.6685, 0.8115], ["O", 0.9137, 0.8724, 0.893], ["La", 0.3683, 0.8075, 0.8886], ["O", 0.9225, 0.0495, 0.7388], ["N", 0.6216, 0.9151, 0.907], ["O", 0.5682, 0.1769, 0.7485], ["La", 0.8713, 0.8987, 0.8038], ["O", 0.0017, 0.0208, 0.616], ["La", 0.0163, 0.7847, 0.8604], ["La", 0.4408, 0.3374, 0.9341], ["La", 0.1603, 0.1365, 0.7167], ["O", 0.7776, 0.7217, 0.8365], ["O", 0.0191, 0.5326, 0.9648], ["La", 0.5908, 0.3782, 0.7105], ["O", 0.9343, 0.1719, 0.8207], ["O", 0.178, 0.6528, 0.7321], ["O", 0.4816, 0.3983, 0.852], ["O", 0.3217, 0.1707, 0.6178], ["O", 0.1657, 0.4541, 0.8569], ["N", 0.8529, 0.1682, 0.6205], ["N", 0.0353, 0.6781, 0.6647], ["La", 0.4773, 0.1756, 0.8685], ["La", 0.6976, 0.7017, 0.6474], ["N", 0.8892, 0.6186, 0.7173], ["La", 0.8013, 0.0196, 0.8754], ["La", 0.5577, 0.7566, 0.946], ["O", 0.4353, 0.5707, 0.9118]]}, "definitions": "The barrier for holes is the channel's valence edge less the insulator's, and that for electrons is the insulator's conduction edge less the channel's. By our own rule, the glass's valence edge passes over one filled level for every 20 anions, which in oxides usually puts it 0.2 to 0.7 eV under the highest, and with nitrogen can put it further. Its conduction edge passes over up to as many empty levels that are spread over fewer than ten atoms.", "run_times": ["r²SCAN and HSE06 on the channel's crystal (8 atoms): 8 s on 16 vCPUs (Intel Xeon).", "melt, quench and vibrations of the glass with PET-MAD, 6 runs (98 atoms): 1,778 to 2,466 s each on 4 vCPUs (AMD EPYC).", "r²SCAN relaxation of the glass in the DFT code, 6 runs (98 atoms): 191 to 949 s each on 16 vCPUs (AMD EPYC, Intel Xeon).", "levels of the glass in the DFT code, once with HSE06 and twice with dielectric-dependent PBE0, 6 runs (98 atoms): 305 to 619 s each on 16 vCPUs (AMD EPYC, Intel Xeon).", "melt and quench of the insulator on the channel with PET-MAD, 10 runs (274 atoms): 828 to 1,574 s each on 16 vCPUs (AMD EPYC).", "r²SCAN relaxation of the stack in the DFT code, 10 runs (370 atoms): 290 to 992 s each on 16 vCPUs (Intel Xeon)."]}